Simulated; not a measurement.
{"formula": "LiMnVF6", "space_group": "P4_2nm", "property": "surface energy and band edges", "of": {"face": "(0 0 1)", "terminations": ["Li, with 2 F at 0.12 Å beneath it as cut", "MnF2, with VF2 at 1.54 Å beneath it as cut"]}, "method": {"name": "r²SCAN+U (U = 1.7 eV on Mn and 1 eV on V) on a slab", "program": "dft"}, "notes": ["The cut breaks 9.0 Li–F (2.06 Å) and 9.0 Mn–F (2.13 Å) bonds per nm², for the two new faces together.", "The slab's two sides differ, so its energy and stress are their means, and any pair of numbers is in the order of the terminations.", "With a U, the d or f electrons at a face may have several states, and no other was sought.", "The slab is bare and stoichiometric. A learned potential (PET-OMat) chose its cut.", "The remaining notes are on the crystal's structure and ground state.", "A real form can lie above another if it is made at high pressure or temperature. DFT can also misrank two forms, as r²SCAN puts rutile above anatase, and hcp Co above bcc.", "In our tests on five chlorides and bromides, the gap in r²SCAN with a U was up to 1.5 eV too narrow. We have tested no fluoride, whose gap may be several eV too narrow.", "r²SCAN+U can choose the wrong magnetic order, or give one to a crystal that really has none."], "caution": "Some of these results are doubtful; see the notes after them.", "values": {"mean_surface_energy_J_per_m2": null, "ionisation_energy_eV": null, "electron_affinity_eV": null}, "structure": {"cell": {"a": 4.722, "c": 9.406}, "sites": [["Li", "2a", 0, 0, 0], ["Mn", "2a", 0, 0, 0.3339], ["V", "2a", 0, 0, 0.6676], ["F", "4c", 0.1885, 0.1885, 0.8272], ["F", "4c", 0.1965, 0.1965, 0.5128], ["F", "4c", 0.2107, 0.2107, 0.1648]], "relaxed_in": "r²SCAN+U (U = 1.7 eV on Mn and 1 eV on V)", "starting_structure": "a measured one from the Crystallography Open Database", "slab": {"atoms": 54, "thickness_A": 28.2, "surface_cell": {"a": 4.72, "b": 4.72, "gamma": 90.0}}}, "ground_state": {"method": "r²SCAN+U", "program": "dft", "energy_above_hull_meV_per_atom": 8, "magnetic_order": "antiferromagnetic"}, "notes_on_the_results": {"notes": ["Those differ slightly, which adds to the error of any difference between the runs, and can by itself fail a check.", "As cut, the slab has an electric field inside, from a polar cut or from charge that passes between its sides, and it wasn't relaxed. Another termination of this face needn't have one. Such a field tilts a slab's levels, and makes its energy depend on its thickness. So its figures are unreliable, and none is given as a value.", "The remaining notes are on the crystal's structure and ground state.", "The crystal lies 8 meV per atom above another structure of this formula, a measured one (COD 4030184) in space group P321."], "on_the_method": {"known_error": "None applies, since it gives no value."}}, "run_times": {"this_property": ["The learned potential PET-OMat, first guess at the structure, which DFT may not use (18 atoms): 11 s on 4 vCPUs (AMD EPYC).", "The learned potential PET-OMat, screening and relaxations of candidate slabs, 5 runs: from 41 s (at most 96 atoms, 1 face) to 4.6 min (at most 96 atoms, 12 faces) on 16 vCPUs, summing to 9.5 min.", "r²SCAN+U relaxation in a fixed cell, 6 runs (spin-polarised): from 21 s (18 atoms, 72 k-points, 5 steps) to 19 min (108 atoms, 6 k-points, cell with vacuum, 11 steps) on 16 vCPUs, summing to 29 min.", "r²SCAN+U single point, 4 runs (18 atoms, spin-polarised): from 33 s (75 k-points) to 61 s (90 k-points) on 4 vCPUs (Intel Xeon), summing to 3.2 min.", "r²SCAN+U single point, 13 runs (spin-polarised): from 14 s (54 atoms, 6 k-points, cell with vacuum) to 64 min (90 atoms, 72 k-points, cell with vacuum) on 16 vCPUs, summing to 2.3 h.", "r²SCAN+U single point with band energies, 2 runs (15 k-points, spin-polarised, cell with vacuum): 5.9 min (90 atoms, bands at 22 k-points) and 7.4 min (108 atoms, bands at 17 k-points) on 16 vCPUs (Intel Xeon).", "r²SCAN+U single point with band energies (18 atoms, 75 k-points, bands at 1 k-point, spin-polarised): 39 s on 4 vCPUs (Intel Xeon).", "HSE06 single point with band energies (18 atoms, 75 k-points, bands at 3 k-points, spin-polarised): 63 s on 16 vCPUs (Intel Xeon).", "HSE06 single point, with its SCF unconverged, 2 runs (72 atoms, 6 k-points, spin-polarised, cell with vacuum): 16 to 30 min each on 32 vCPUs (Intel Xeon).", "r²SCAN+U single point, with its SCF unconverged (54 atoms, 25 k-points, spin-polarised, cell with vacuum): 22 min on 16 vCPUs (Intel Xeon).", "r²SCAN+U single point, with its SCF unconverged (54 atoms, 25 k-points, spin-polarised, cell with vacuum): 3.5 h on 32 vCPUs (Intel Xeon).", "r²SCAN+U single point (54 atoms, 25 k-points, spin-polarised, cell with vacuum): 3.3 min on 16 vCPUs (AMD EPYC).", "r²SCAN+U single point (54 atoms, 144 k-points, spin-polarised, cell with vacuum): 84 min on 32 vCPUs (Intel Xeon).", "HSE06 single point (54 atoms, 6 k-points, spin-polarised, cell with vacuum): 93 min on 16 vCPUs (Intel Xeon).", "Together these used 266 vCPU-hours.", "These runs were for 5 cuts of its faces together."]}}